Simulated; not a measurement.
{"formula": "SrZnAsF", "space_group": "P4/nmm", "property": "point defect", "of": {"defect": "Zn vacancy"}, "method": {"name": "HSE06 supercell at one k-point, with the atoms held where r²SCAN left them after a search in PBEsol, and corrected for its size", "program": "VASP 6.6.1, with our DFT code for the band gap and the permittivities, and pydefect 0.10.1 for the correction", "known_error": "This sort of defect wasn't checked systematically, but donors' levels deeper than 0.1 eV were 0.3 eV from measured ones on average, and anion vacancies' 0.5 eV."}, "notes": ["Charges from +2 to −2 were calculated, in a supercell of 64 atoms whose images lie 11.6 Å apart. There, at one mean-value k-point, away from Γ, VASP relaxed 20 defect structures with PBEsol, and then, with r²SCAN, the best at each charge that the defect held. A relaxation stops, often at its first step in the second functional, once it is predicted to gain under 4 meV more in the first or 8 meV in the second, and that gain is counted. One that runs out of steps may have up to 50 meV left. The size correction (after Kumagai and Oba) uses a static permittivity of 13.1 to 17.0 by axis.", "At a charge of 0 or above, the vacancy's holes can bond the anions around it in many ways. So further starting structures brought those anions together, or moved one towards the empty site. The most promising new structures, if any, were also relaxed in r²SCAN, and count where it finds them clearly lower. A still lower one isn't ruled out.", "A shallow level's depth isn't the hybrid's own, since the model takes its mass and permittivity from the study in r²SCAN."], "caution": "Some of these results are doubtful; see the notes after them.", "structure": {"origin_choice": 2, "cell": {"a": 4.099, "c": 9.124}, "sites": [["Sr", "2c", 0.25, 0.25, 0.3468], ["Zn", "2a", 0.75, 0.25, 0], ["As", "2c", 0.25, 0.25, 0.8318], ["F", "2b", 0.75, 0.25, 0.5]], "relaxed_in": "r²SCAN", "starting_structure": "a calculated one from the Materials Project"}, "values": {"host_band_gap_eV": 1.5, "stable_charges": [0, -1, -2], "transition_levels": [{"charges": "0/-1", "above_valence_band_eV": null, "below_conduction_band_eV": null}, {"charges": "-1/-2", "above_valence_band_eV": 0.16, "below_conduction_band_eV": 1.34, "kind": "shallow acceptor"}]}, "ground_state": {"method": "r²SCAN", "program": "our DFT code", "energy_above_hull_meV_per_atom": 0, "magnetic_order": "none"}, "notes_on_the_results": {"notes": ["VASP then ran HSE06 on four of the defect's structures and on the perfect cell, with the atoms held. Those are the states that were stable in r²SCAN or might become so, and the hybrid hasn't tested any other charge. The valence-band top is the perfect cell's highest level, moved by r²SCAN's step from its k-point to the true top, and the gap of 1.5 eV is HSE06's by our DFT code.", "A carrier that is widely spread in r²SCAN isn't shown to be localised in the hybrid. In so small a cell its exchange with itself and the size correction then make its level too deep, so that isn't settled. In our tests such acceptors came out 0.15 to 0.35 eV deeper than measured.", "As the Fermi level rises through the gap, the defect's charge goes from 0 to −1, then −2. (0/−1) isn't settled, and came out 0.13 eV above the valence-band top and 1.37 eV below the conduction-band bottom. (−1/−2) is shallow: no deeper state of its hole was found, and a hydrogen-like model with a calculated band mass of 0.73 free-electron masses binds it by roughly 0.16 eV. No positive state was found to be stable in the gap (though the crossing (+2/0) lies only 0.14 eV inside the valence band).", "Counting from the valence-band top, the study from r²SCAN's energies, in the same gap, has (0/−1) shallow, about 0.04 eV from the valence-band top by a hydrogen-like model; (−1/−2) shallow, about 0.16 eV from the valence-band top by a hydrogen-like model.", "At a charge of −2, its 4 nearest As (at first 2.56 Å away) move about 0.05 Å outwards, and its 4 nearest Zn (at first 2.90 Å away) move about 0.2 Å inwards. At a charge of 0, its 4 nearest As (at first 2.56 Å away) move by up to 0.2 Å outwards and 0.8 Å inwards, and its 4 nearest Zn (at first 2.90 Å away) move by up to 0.5 Å outwards and 0.2 Å inwards, and two As have formed a bond of 2.65 Å.", "In HSE06 some of the charge is in a band at a charge of −1, so that state is left out.", "These further numbers aren't settled. A state at a charge of −1 isn't counted, since some of the charge is in a band. If it is counted, then by HSE06's own states, at +2, 0, −1 and −2, (−1/−2) lies 0.46 eV above the valence-band top. The energy of so spread a hole depends on the cell. At its one k-point, the perfect crystal's highest filled level lies 0.03 eV below the valence-band top, and the hole gains up to 0.11 eV by exchange with itself.", "The remaining notes are on the crystal's structure and ground state.", "At its size, the gap in r²SCAN is typically 20 to 40% too narrow, by our tests, and can be under half the real one."]}, "run_times": {"this_property": ["Our DFT code, r²SCAN single point (8 atoms, 64 k-points): 6 s on 4 vCPUs (AMD EPYC).", "Our DFT code, HSE06 single point (8 atoms, 147 k-points): 24 s on 16 vCPUs (AMD EPYC).", "Our DFT code, r²SCAN single point with band energies (8 atoms, 128 k-points, bands at 4 k-points): 12 s on 4 vCPUs (Intel Xeon).", "Our DFT code, r²SCAN DFPT Γ-point phonons, permittivity and Born charges with their ground state (8 atoms, 144 k-points, 1,152-point k-mesh for the density and further k-points of its own for the field's response): 74 s on 16 vCPUs (AMD EPYC).", "pydefect, finite-size charge corrections, 21 runs: 2 to 3 s each on 4 vCPUs (Intel Xeon), summing to 43 s.", "Its runs, timed or not, include those on the perfect crystal, and the semilocal search for the defect's structures."]}}